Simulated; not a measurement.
{"property": "energy of a planar fault", "host": "Si", "host_structure": "diamond-cubic", "fault": "coherent twin boundary on (1 1 1)", "condition": "10×10²⁰ free holes per cm³", "series": ["The coherent twin boundary on (1 1 1) in diamond-cubic Si, by free carriers"], "definition": "The energy is the excess over the perfect crystal, for each unit of the fault's area. The carriers have a uniform background of opposite charge in place of dopants, in the neutral crystal's lattice. The smearing weakens their binding, and a deep level can draw only on the carriers of this short cell.", "method": "r²SCAN, with plane waves and PAW, in a periodic cell of 44 atoms with no vacuum, and two boundaries in its 69 Å. The stacking defines the structure, so none was searched for. The atoms and the cell relaxed along the normal, keeping the threefold symmetry. The plane waves faded out smoothly about a cutoff of 300 eV, with Gaussian smearing of 0.1 eV, and energies are taken to zero width. It was relaxed on 13×13×1 k-points, and its energy is on 26×26×2. The DFT code's search for lower electronic states ran on each final structure, and included magnetic ones. HSE06, PBEsol and LDA repeated it as single points on r²SCAN's structures, at 300, 300 and 300 eV. The structures were scaled by 0.998 for PBEsol and 0.992 for LDA, which brings the pure host to that functional's own volume. HSE06 took the coarser mesh, and its energies add r²SCAN's change from that to the finer one. There is no spin–orbit coupling, and no vibration or temperature. Neighbours are listed out to 2.88 Å, or to 1.22 times the nearest one's distance if that is more.", "known_errors": "Against measured intrinsic, I2 and single Shockley faults in 20 semiconductors, the median error was 10% (6 mJ/m²) in r²SCAN, 11% in HSE06, 18% in PBEsol and 29% in LDA. r²SCAN missed by a factor of 1.7 to 4.6 in ZnO, where it was low, and in GaN, InN, BeO, ZnS and ZnSe, where it was high. Other stackings' energies weren't checked. Cells half as long again moved 14 faults' energies by 1.2 mJ/m² (0.5%) on average, and at most by 9 (2.5%). The effect of strain or of carriers hasn't been checked against measurements.", "fault_energy_mJ_per_m2": {"r2SCAN": 15.8, "HSE06": 15.4, "PBEsol": 4.2, "LDA": 4.3}, "agreement": "The methods agree on the sign. They span 11.6, or 117% of their mean size.", "at_the_fault_r2SCAN": {"energy_for_each_cell_of_the_plane_meV": 12.6, "area_of_that_cell_ang2": 12.84, "on_the_coarser_mesh_mJ_per_m2": 16.6, "expansion_along_the_normal_ang": 0.023, "layers_by_cubic_or_hexagonal_stacking": "ccccchcccccccccchccccc", "nearest_inequivalent_atoms": [{"element": "Si", "height_ang": -5.12, "stacking": "cubic", "neighbours_ang": "4 Si at 2.357", "bader_charge_e": 0.02}, {"element": "Si", "height_ang": -4.33, "stacking": "cubic", "neighbours_ang": "4 Si at 2.357", "bader_charge_e": 0.03}, {"element": "Si", "height_ang": -1.98, "stacking": "cubic", "neighbours_ang": "4 Si at 2.358", "bader_charge_e": 0.02}, {"element": "Si", "height_ang": -1.19, "stacking": "hexagonal", "neighbours_ang": "3 Si at 2.359, 1 Si at 2.374", "bader_charge_e": 0.01}]}, "perfect_crystal_r2SCAN": {"space_group": "Fd-3m (227)", "unstrained_cell_to_which_the_indices_refer": {"a_ang": 5.444, "b_ang": 5.444, "c_ang": 5.444, "alpha": 90.0, "beta": 90.0, "gamma": 90.0}, "bulk_modulus_at_fixed_shape_and_sites_GPa": 97, "unstrained_gap_eV": 0.77, "atoms": [{"element": "Si", "neighbours_ang": "4 Si at 2.358", "bader_charge_e": 0.02}]}, "structure_r2SCAN": {"space_group": "P6_3/mmc (194)", "cell_ang": [[3.85, 0.0, 0.0], [1.925, 3.334, 0.0], [0.0, 0.0, 69.2]], "atoms_ang": ["Si 0.000 0.000 -0.023", "Si 0.000 0.000 2.335", "Si 3.850 2.223 3.121", "Si 3.850 2.223 5.478", "Si 1.925 1.111 6.265", "Si 1.925 1.111 8.622", "Si 0.000 0.000 9.408", "Si 0.000 0.000 11.765", "Si 3.850 2.223 12.551", "Si 3.850 2.223 14.906", "Si 1.925 1.111 15.698", "Si 1.925 1.111 18.071", "Si 3.850 2.223 18.863", "Si 3.850 2.223 21.218", "Si 0.000 0.000 22.004", "Si 0.000 0.000 24.361", "Si 1.925 1.111 25.147", "Si 1.925 1.111 27.505", "Si 3.850 2.223 28.291", "Si 3.850 2.223 30.648", "Si 0.000 0.000 31.434", "Si 0.000 0.000 33.792", "Si 1.925 1.111 34.577", "Si 1.925 1.111 36.935", "Si 3.850 2.223 37.721", "Si 3.850 2.223 40.078", "Si 0.000 0.000 40.864", "Si 0.000 0.000 43.222", "Si 1.925 1.111 44.008", "Si 1.925 1.111 46.365", "Si 3.850 2.223 47.151", "Si 3.850 2.223 49.506", "Si 0.000 0.000 50.298", "Si 0.000 0.000 52.671", "Si 3.850 2.223 53.463", "Si 3.850 2.223 55.818", "Si 1.925 1.111 56.604", "Si 1.925 1.111 58.961", "Si 0.000 0.000 59.747", "Si 0.000 0.000 62.104", "Si 3.850 2.223 62.891", "Si 3.850 2.223 65.248", "Si 1.925 1.111 66.034", "Si 1.925 1.111 68.392"]}, "notes_on_the_results": {"doubts": ["In HSE06 the DFT code warned of excitonic_instability. That is a numerical caution on a cell with little or no gap, and not a finding."]}, "run_times": ["r²SCAN relaxation of the perfect crystal, in the DFT code (2 atoms): 6 s on 8 vCPUs (AMD EPYC).", "r²SCAN relaxation of a fault, with single points of it and of the perfect crystal, in the DFT code (44 atoms): 157 s on 16 vCPUs (AMD EPYC).", "HSE06 single points on r²SCAN's structures, in the DFT code (44 atoms): 24 s on one H200.", "PBEsol search for the perfect crystal's volume, in the DFT code (2 atoms): 4 s on 8 vCPUs (AMD EPYC).", "PBEsol single points on r²SCAN's structures, in the DFT code (44 atoms): 74 s on 16 vCPUs (AMD EPYC).", "LDA search for the perfect crystal's volume, in the DFT code (2 atoms): 4 s on 8 vCPUs (AMD EPYC).", "LDA single points on r²SCAN's structures, in the DFT code (44 atoms): 71 s on 16 vCPUs (AMD EPYC)."]}